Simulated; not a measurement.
{"material": "amorphous Hf₇₈La₁₄Si₈ oxide", "nominal_atomic_percent": {"Hf": 26.62, "La": 4.78, "O": 65.87, "Si": 2.73}, "how_its_cells_were_made": "The learned potential PET-MAD-S 1.6 cooled 6 melts of about 99 atoms (starting temperature 4400 to 4500 K) at 97 to 99 K/ps, with its pressure corrected to DFT's, to 45% of their starting temperature, and then to 300 K in a few ps. VASP, in r²SCAN+rVV10 without spin, then relaxed each glass's atoms and volume at 0 K. Springs kept the hot anions from pairing. So fast a quench leaves more disorder than a real glass has, and the composition may really crystallise or unmix.", "cell": "Number 2 of 6. One cell's values scatter about the glass's.", "atoms_in_the_cell": {"Hf": 27, "La": 6, "O": 67, "Si": 2}, "structure": {"method": "A learned potential's quench, last relaxed in r²SCAN+rVV10 by our DFT code.", "cubic_cell_side_angstrom": 10.991, "positions_angstrom": {"Hf": [[7.29, 3.12, 10.85], [8.36, 8.33, 5.73], [8.74, 8.54, 9.42], [5.8, 8.79, 7.9], [1.03, 8.31, 4.85], [3.61, 2.85, 10.59], [10.86, 6.46, 8.01], [9.54, 5.19, 5.19], [1.94, 1.08, 7.93], [4.73, 5.49, 1.36], [2.3, 6.76, 0.1], [2.06, 8.64, 8.16], [10.61, 0.27, 5.34], [0.37, 9.42, 10.67], [3.23, 10.54, 10.79], [10.27, 7.37, 1.9], [1.28, 4.86, 2.81], [8.59, 2.4, 7.64], [7.43, 5.63, 2.7], [6.61, 0.7, 5.47], [5.47, 1.31, 8.63], [8.28, 10.43, 2.82], [0.21, 3.75, 10.85], [7.18, 5.7, 9.14], [3.19, 2.77, 5.4], [3.1, 10.64, 5.19], [5.76, 8.7, 0.38]], "La": [[5.31, 8.3, 3.85], [5.2, 1.6, 2.47], [1.44, 1.12, 2.5], [3.68, 5.35, 8.14], [9.18, 2.8, 2.65], [6.17, 4.4, 5.63]], "O": [[3.14, 4.84, 10.53], [9.36, 3.11, 0.18], [3.54, 1.01, 9.28], [2.9, 6.02, 2.05], [3.24, 1.16, 3.88], [1.3, 10.68, 0.8], [7.69, 9.95, 4.72], [6.25, 4.93, 10.73], [5.25, 2.37, 4.84], [5.09, 10.52, 4.69], [6.66, 9.59, 2.1], [9.62, 8.32, 0.25], [8.82, 1.0, 6.15], [4.67, 3.2, 8.81], [5.99, 5.73, 7.65], [9.56, 8.89, 2.93], [3.93, 4.49, 6.03], [7.81, 1.29, 9.4], [0.47, 6.77, 3.64], [1.0, 8.03, 1.12], [9.61, 6.84, 6.43], [8.04, 4.25, 4.12], [6.62, 2.16, 7.06], [3.93, 8.05, 7.77], [6.34, 7.04, 1.62], [4.37, 3.53, 1.4], [6.27, 8.04, 6.01], [4.34, 7.1, 0.05], [6.71, 7.71, 9.54], [7.33, 1.19, 3.58], [3.64, 1.12, 6.71], [2.4, 3.65, 3.81], [9.73, 10.57, 9.91], [10.71, 2.23, 7.81], [1.24, 10.27, 4.2], [1.73, 6.6, 9.01], [1.58, 2.52, 10.1], [8.03, 8.99, 7.61], [7.42, 9.85, 10.46], [1.24, 1.44, 5.75], [10.3, 9.29, 5.62], [7.13, 3.65, 1.79], [4.92, 9.82, 9.7], [7.9, 3.82, 9.04], [10.84, 8.4, 8.8], [5.47, 5.5, 3.38], [9.15, 5.74, 1.77], [3.35, 1.24, 0.95], [0.06, 4.55, 8.92], [1.89, 10.17, 6.81], [10.67, 4.23, 3.91], [8.65, 4.04, 6.57], [3.07, 8.6, 4.7], [10.06, 0.72, 3.5], [2.08, 3.23, 7.48], [9.05, 6.52, 9.07], [4.22, 9.61, 1.28], [5.71, 1.81, 10.71], [2.35, 8.67, 10.22], [0.23, 4.81, 6.52], [1.24, 7.46, 6.65], [8.38, 0.74, 1.04], [0.65, 5.53, 0.76], [5.93, 10.71, 7.32], [0.62, 3.18, 1.76], [1.47, 10.56, 9.18], [8.11, 6.75, 4.33]], "Si": [[8.35, 0.19, 10.51], [0.52, 3.65, 7.61]]}}, "density": {"method": "The volume that VASP's r²SCAN+rVV10 gave after the learned potential's quench.", "known_error": "It was 4% from the measured density (root mean square) in 45 oxide glasses and dense films.", "g_per_cm3": 8.48}, "thermal_conductivity": {"method": "Calculated by the harmonic theory of Allen and Feldman, in r²SCAN+rVV10 without spin, by our plane-wave PAW DFT code. That relaxed the cell's atoms again at its volume, to 0.003 eV/Å, and found its force constants by perturbation theory, at 500 eV and Γ. They were interpolated to 4×4×4 wavevectors, with the long-ranged forces of the Born charges. A mode's diffusivity sums its couplings to the others by the heat flux, and we gave that sum's delta function a Gaussian's standard deviation of 1.1 meV, which is four spacings of the lower half of the modes. The modes have Bose–Einstein statistics, and the structure is frozen at every temperature. Anharmonicity, the long free paths of sound waves, any electrons' heat and a film's interfaces are left out.", "known_error": "It usually reads low, and it failed its check on films. For about 55 bulk oxide glasses at room temperature, it gave a median 0.8 of the measured value, and 0.65 to 1.1 for eight in ten. About a quarter of those were measured as diffusivities, which we multiplied by our own heat capacities. For 19 oxide and nitride films the median was 0.8 too, but that range was 0.5 to 1.6, and it predicted the changes between one laboratory's films no better than assuming none. In–Zn and In–Ga–Zn oxides read 0.45 to 0.75, and no oxide of Hf or Zr could be checked. Other temperatures are nearly unchecked, and the cold values can be much lower still, as Si₃N₄'s was at 100 K.", "at_300_k_w_per_m_k": 0.782, "along_x_y_and_z_at_300_k_w_per_m_k": [0.79, 0.772, 0.783], "by_temperature_w_per_m_k": {"100 K": 0.403, "150 K": 0.546, "200 K": 0.652, "250 K": 0.728, "300 K": 0.782, "400 K": 0.848, "500 K": 0.885, "600 K": 0.907}}, "dielectric_response": {"method": "Perturbation theory in r²SCAN+rVV10 by our DFT code, on a shifted 2×2×2 mesh, with the ions' part from the harmonic modes at Γ. One soft mode can dominate that part in a cell.", "known_error": "These weren't themselves checked against measurements. In 356 oxide cells both constants were a median 2% above those of a method in VASP, whose static constant erred by about 25% against measured oxides. That one was 1.6 to 1.8 times too high for five of nine films with much La or Zr, and only 0.4 to 0.6 of the four highest measured constants, those of Nb₂O₅, SrTa₂O₆, LaLuO₃ and a bismuth borate.", "electronic_dielectric_constant": 4.2, "static_dielectric_constant": 21.3, "mean_born_charges_e": {"Hf": 4.88, "La": 4.25, "O": -2.45, "Si": 3.39}}, "run_times": ["r²SCAN+rVV10 relaxation, perturbation theory with a field and Allen–Feldman sums in our DFT code (102 atoms): 838 s on 16 vCPUs (AMD EPYC)."]}